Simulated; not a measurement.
{"formula": "SbP4O12", "space_group": "P2_1", "property": "orbital make-up of the electronic states", "method": {"name": "r²SCAN, with Löwdin's projections of the states", "program": "our DFT code", "known_error": "In our tests on 61 crystals, our DFT code and VASP agreed within 0.05 eV on a centre and 1 point on a share nine times in ten, but another choice of orbitals often changes a share by 10 to 60% of itself, and typically moves a centre by 0.1 eV, or by 0.3 for an early metal's d and 0.7 for a metal's p."}, "notes": ["Our DFT code projects the states on free atoms' orbitals, made orthogonal by Löwdin's method, and our own script averages over energy, so counts and shares are approximate.", "A shell's centre is the mean energy of the middle 80% of its filled states, over all its element's atoms, and its marks are the means around their 10% and 90% points. Its count includes its share of the bonds, so a formally empty shell has one too.", "Energies are from the valence-band top, and states are counted down to −12 eV, or −17 for Sb 5s. A shell may have gaps between its marks, so its centre is a mean and needn't be a level. Weight in a distant band can pull a mark far out, and the centre too.", "The shares of the highest filled and the lowest empty state are means over any states that are degenerate with them. Those within 0.3 eV can differ, since a flatter band nearby can outweigh that state.", "The rest of the states lies in shells that aren't named, such as most elements' outer s, or in no orbital, as between the atoms.", "These states are calculated without spin–orbit coupling, which would split Sb 5p.", "The remaining notes are on the crystal's structure and ground state.", "r²SCAN can choose the wrong magnetic order, or give one to a crystal that really has none."], "caution": "Some of these results are doubtful; see the notes after them.", "structure": {"cell": {"a": 7.053, "b": 8.651, "c": 7.318, "beta": 89.62}, "sites": [["Sb", "2a", 0.2513, -0.0162, 0.2517], ["P", "2a", 0.0218, 0.1771, 0.6165], ["P", "2a", 0.0769, 0.4531, 0.0904], ["P", "2a", 0.4149, 0.253, 0.5658], ["P", "2a", 0.4405, 0.6432, 0.0886], ["O", "2a", 0.0011, 0.959, 0.1025], ["O", "2a", 0.0225, 0.0968, 0.811], ["O", "2a", 0.0458, 0.0606, 0.4677], ["O", "2a", 0.0684, 0.3103, 0.1958], ["O", "2a", 0.1506, 0.7778, 0.3932], ["O", "2a", 0.2041, 0.2821, 0.6364], ["O", "2a", 0.2953, 0.5075, 0.0659], ["O", "2a", 0.3492, 0.7992, 0.0659], ["O", "2a", 0.4145, 0.1928, 0.3764], ["O", "2a", 0.3886, 0.1103, 0.0266], ["O", "2a", 0.4948, 0.1252, 0.7023], ["O", "2a", 0.511, 0.4054, 0.5978]], "relaxed_in": "r²SCAN", "starting_structure": "a calculated one from the Materials Project"}, "values": {"filled_shells": {"Sb 5s": {"electrons_per_atom": 1.4, "centre_eV": -7.26, "lower_mark_eV": -11.9, "upper_mark_eV": -0.1}, "Sb 5p": {"electrons_per_atom": 1.2, "centre_eV": -7.27, "lower_mark_eV": -8.7, "upper_mark_eV": -3.6}, "P 3p": {"electrons_per_atom": 1.0, "centre_eV": -6.91, "lower_mark_eV": -10.5, "upper_mark_eV": -3.0}, "O 2p": {"electrons_per_atom": 4.8, "centre_eV": -4.38, "lower_mark_eV": -8.5, "upper_mark_eV": -2.0}}, "shares_within_0.3_eV_of_the_valence_band_top_percent": {"O 2p": 46, "Sb 5s": 37, "P 3p": 3, "Sb 5p": 2, "the rest": 11}, "shares_within_0.3_eV_of_the_conduction_band_bottom_percent": {"O 2p": 43, "Sb 5s": 40, "P 3p": 3, "Sb 5p": 2, "the rest": 11}, "shares_of_the_highest_filled_state_percent": {"O 2p": 48, "Sb 5s": 38, "P 3p": 3, "Sb 5p": 2, "the rest": 10}, "shares_of_the_lowest_empty_state_percent": {"O 2p": 43, "Sb 5s": 40, "P 3p": 3, "Sb 5p": 2, "the rest": 13}}, "ground_state": {"method": "r²SCAN", "program": "our DFT code", "energy_above_hull_meV_per_atom": 56, "magnetic_order": "antiferromagnetic"}, "notes_on_the_results": {"notes": ["What a shell has below the lowest energy that is counted, as in the 2s bands of N, O and F, is left out, so its count can be short. That limit may run through a band here, so the marks and centres of P 3p may depend on it.", "The remaining notes are on the crystal's structure and ground state.", "Another structure of this formula, one from the Materials Project in space group C2/c, lies 14 meV per atom below the crystal.", "In r²SCAN, a gap as narrow as this crystal's is often half the real one, or less.", "By the formula's charges, its Sb has a partly filled s shell, so in the real crystal those ions may split into two valences, and have no moments. In our tests the lowest forms of BaBiO₃, SrBiO₃ and BiO₂ had two Bi sites and no moments."]}, "run_times": {"this_property": ["Our DFT code, r²SCAN single point with density of states (34 atoms, 4×4×4 k-mesh, 448-point k-mesh for the density of states, spin-polarised): 16 min on 16 vCPUs (Intel Xeon)."]}}